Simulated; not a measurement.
{"conductor": "Au (fcc)", "boundary": "Σ7 (321)[-111] symmetric tilt boundary", "disorientation_deg": 38.2, "series": ["The resistance of grain boundaries in Au (fcc): symmetric tilt about [-111]", "The resistance of grain boundaries in Au (fcc): symmetric tilt about [11-2]", "The resistance of the Σ7 (321)[-111] symmetric tilt boundary in cubic conductors"], "method": "Landauer transmission at zero bias between two semi-infinite perfect crystals, from plane-wave PAW DFT in our DFT code, in r²SCAN, PBEsol, LAK (the meta-GGA of Lebeda, Aschebrock and Kümmel) and PBEsol+SOC (with spin–orbit coupling), all on one structure. The junction's potential comes from a slab of 86 atoms, with about 15 Å or more of each crystal, k-points that span 38 Å or more, a Gaussian smearing of 0.1 eV and no search for lower electronic states. Each crystal's potential comes from a bulk run of its own. The plane waves fade out smoothly around 420 eV in r²SCAN, 330 eV in PBEsol, 570 eV in LAK and 330 eV in PBEsol+SOC. The conductance per area, G, is averaged over the electrons' energies at 300 K, with the atoms at rest, and is summed over 1,684 inequivalent k-points in r²SCAN, which the program refined. With G₁ and G₂ the perfect crystals' ballistic conductances, the specific resistance is 1/G − (1/G₁ + 1/G₂)/2, a formula that takes the arriving electrons' directions to be randomised. 1 fΩ m² is 10⁻¹⁵ Ω m². In r²SCAN, PBEsol, LAK and PBEsol+SOC we left out the program's second self-consistent run, at 300 K and on refined k-points.", "structure_found_by": "The clean boundary is flat, ordered and at 0 K. 2,826 trials on interatomic potentials, ranked by the learned potential PET-MAD, proposed its forms. r²SCAN relaxed the best in a periodic bicrystal, whose boundaries are about 12 Å apart, and this is the lowest that ended soundly, or the simplest that ties with it. It was then set between two perfect crystals at r²SCAN's lattice, which were held at the offset of that bicrystal's grains, and r²SCAN relaxed the 18 Å between them again, in a slab with about 7 Å or more of each.", "tests": "On 15 ordered grain boundaries in 11 conductors, 25 Å of each crystal in the slab changed the resistance by at most 0.5%. Relaxing a region about 10 Å thicker around each of those boundaries changed its resistance by at most 2%. As a second code, SIESTA with TBtrans repeated 200 of our smaller ordered boundaries in PBEsol, on the same structures and by the same formula. Of those, 95 had a guest, and 183 were drawn at random. It gave no result on 2 more. Our DFT code's whole resistance differed from SIESTA's by a median 1.3%, and by at most 20%.", "lab_check": "This method missed its lab check. As a share of what measured polycrystals show for each boundary crossed, which is itself uncertain by up to twofold, the median resistance of clean coincidence boundaries was about 90% in Al, 20% in Cu and 20% in Ni. Against less certain measurements it was about 50% in Au and 80% in Mo. Aluminium's coherent twin resisted 9 times as much as in its one measurement, in each of two programs. Earlier studies by this method missed too, as real boundaries in bulk metals resisted more than the calculated ones.", "results": {"r²SCAN": {"specific_resistance_fOhm_m2": 0.258, "conductance_per_fOhm_m2": 0.7173, "perfect_crystal's_ballistic_conductance_per_fOhm_m2": 0.88, "percent_of_channels_reflected": 18.5, "program's_estimate_of_the_k_sum's_error_in_the_conductance_percent": 0.4}, "PBEsol": {"specific_resistance_fOhm_m2": 0.286, "conductance_per_fOhm_m2": 0.7019, "perfect_crystal's_ballistic_conductance_per_fOhm_m2": 0.878, "percent_of_channels_reflected": 20.1, "program's_estimate_of_the_k_sum's_error_in_the_conductance_percent": 0.4}, "LAK": {"specific_resistance_fOhm_m2": 0.234, "conductance_per_fOhm_m2": 0.7308, "perfect_crystal's_ballistic_conductance_per_fOhm_m2": 0.881, "percent_of_channels_reflected": 17.1, "program's_estimate_of_the_k_sum's_error_in_the_conductance_percent": 0.3}, "PBEsol+SOC": {"specific_resistance_fOhm_m2": 0.323, "conductance_per_fOhm_m2": 0.6831, "perfect_crystal's_ballistic_conductance_per_fOhm_m2": 0.877, "percent_of_channels_reflected": 22.1, "program's_estimate_of_the_k_sum's_error_in_the_conductance_percent": 0.5}}, "range_across_methods_as_percent_of_their_mean": 32.5, "resistivity_that_one_such_boundary_across_a_line_every_10_nm_would_add_uOhm_cm": {"r²SCAN": 2.58, "PBEsol": 2.86, "LAK": 2.34, "PBEsol+SOC": 3.23}, "copper_calculated_likewise": {"boundary": "Σ7 (321)[-111] symmetric tilt boundary", "specific_resistance_fOhm_m2": {"r²SCAN": 0.158, "PBEsol": 0.157, "LAK": 0.163}, "this_boundary's_over_that": {"r²SCAN": 1.6, "PBEsol": 1.8, "LAK": 1.4}}, "the_boundary": {"about": "In r²SCAN, for the clean boundary in the periodic bicrystal. A bond joins atoms within 3.52 Å. An atom is disturbed if its neighbours lie, as a root mean square, over a tenth of the shortest bond from their places in either grain.", "lattice_constants_A": [4.124, 4.124, 4.124], "energy_J_m2": 0.347, "excess_volume_A3_per_A2": 0.29, "repeat's_area_A2": 31.8, "the_boundary's_plane_is": "a glide plane", "disturbed_atoms_per_nm2": 31.4, "net_bonds_missing_per_nm2": 25.1, "shortest_distances_A": {"bicrystal": {"Au–Au": 2.72}, "bulk": {"Au–Au": 2.92}}}, "its_electrons": {"method": "r²SCAN", "percent_reflected_at_0.15_eV_below_the_Fermi_level_at_it_and_0.15_eV_above": [18, 18, 19], "least_and_most_Bader_charge_e": {"between_the_crystals": {"Au": [-0.03, 0.01]}, "in_the_lower_crystal": {"Au": 0.0}}}, "structure": {"repeat_in_the_plane_A": [[4.7625, 4.4549, 0.0], [-2.3813, 4.4549, 0.0]], "lower_crystal": {"fills_the_heights_below_A": 3.454, "vectors_A": [[-2.3813, 4.4549, 0.0], [-4.7625, -4.4549, 0.0], [0.0, -2.8639, 0.5512]], "atoms_A": [["Au", 1.786, 8.114, 5.934]]}, "atoms_between_A": [["Au", 1.789, 6.204, 3.731], ["Au", 1.791, 3.341, 4.278], ["Au", -0.588, 4.925, 4.821], ["Au", -0.588, 2.056, 5.381], ["Au", 1.794, 8.107, 5.942], ["Au", 1.795, 5.25, 6.486], ["Au", 1.803, 2.366, 7.013], ["Au", -0.598, 3.946, 7.575], ["Au", -0.588, 1.111, 8.157], ["Au", 1.809, 7.175, 8.734], ["Au", 1.802, 4.267, 9.174], ["Au", -0.575, 5.829, 9.758], ["Au", -0.564, 3.044, 10.406], ["Au", 4.277, 4.719, 10.983], ["Au", 1.764, 6.052, 11.414], ["Au", 1.974, 3.29, 11.817], ["Au", -1.598, 3.29, 13.02], ["Au", 0.573, 1.597, 13.424], ["Au", 0.705, 4.719, 13.855], ["Au", 3.008, 3.044, 14.432], ["Au", 2.997, 5.829, 15.08], ["Au", -1.77, 4.267, 15.663], ["Au", 0.618, 2.72, 16.103], ["Au", 0.603, 5.566, 16.681], ["Au", 2.974, 3.946, 17.263], ["Au", 2.994, 6.821, 17.824], ["Au", 0.605, 0.795, 18.352], ["Au", 0.603, 3.653, 18.896], ["Au", 0.603, 6.511, 19.456], ["Au", 2.984, 4.925, 20.017], ["Au", -1.781, 3.341, 20.56], ["Au", 0.598, 1.749, 21.106]], "upper_crystal": {"fills_the_heights_above_A": 21.384, "vectors_A": [[2.3813, -4.4549, 0.0], [4.7625, 4.4549, 0.0], [0.0, 2.8639, 0.5512]], "atoms_A": [["Au", 0.595, 0.796, 18.353]]}}, "run_times": ["r²SCAN relaxation between two leads, in our DFT code (58 atoms): 14 s on one H200.", "r²SCAN transmission in our DFT code (86 atoms): 2,055 s on 32 vCPUs (AMD EPYC 9755).", "PBEsol transmission in our DFT code (86 atoms): 622 s on 32 vCPUs (AMD EPYC).", "LAK transmission in our DFT code (86 atoms): 2,538 s on 32 vCPUs (AMD EPYC 9755).", "PBEsol+SOC transmission in our DFT code (86 atoms): 294 s on one H100."]}